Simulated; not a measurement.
{"material": "amorphous As₃₇Se₆₃", "nominal_atomic_percent": {"As": 37.0, "Se": 63.0}, "how_its_cells_were_made": "A learned potential (a NEP) cooled 6 melts of about 100 atoms (starting temperature 1200 K) at 0.7 K/ps, under 0.3 GPa, and another, PET-MAD, annealed them. VASP, in r²SCAN+rVV10 without spin, then relaxed each glass's atoms and volume at 0 K. The melts were cooled under a load, which was chosen to bring six trial glasses near their measured densities. So fast a quench leaves more disorder than a real glass has, and the composition may really crystallise or unmix.", "cells": 6, "density": {"method": "The volume that VASP's r²SCAN+rVV10 gave after the learned potential's quench.", "known_error": "It was about 4% under the measured density in 32 chalcogenide glasses and films.", "g_per_cm3": 4.37}, "thermal_conductivity": {"method": "Calculated by the harmonic theory of Allen and Feldman, in r²SCAN+rVV10 without spin, by our plane-wave PAW DFT code. That relaxed each cell's atoms again at its volume, to 0.003 eV/Å, and found its force constants by perturbation theory, at 300 eV and Γ. They were interpolated to 4×4×4 wavevectors, with the long-ranged forces of the Born charges. A mode's diffusivity sums its couplings to the others by the heat flux, and we gave that sum's delta function a Gaussian's standard deviation of 0.36 to 0.4 meV, which is four spacings of the lower half of the modes. The modes have Bose–Einstein statistics, and the structure is frozen at every temperature. Anharmonicity, the long free paths of sound waves, any electrons' heat and a film's interfaces are left out.", "known_error": "It usually reads low, and it failed its check on changes. For about 35 chalcogenide glasses and films at room temperature, it gave a median of about 0.75 of the measured value, and 0.6 to 1.15 for eight in ten. Most bulk selenides read about 0.7, as did Ge₂Sb₂Te₅, the best-measured film, while one laboratory's films and two Te-rich glasses mostly read high. It followed the changes among bulk Ge–Ga–Se glasses, but among like tellurides it did worse than assuming none. Other temperatures are unchecked, and many such glasses soften or crystallise below 600 K.", "numerical_tests": "In tests on about ten chalcogenide cells, another k-point moved the value at 300 K by up to 4%, and the recommended 500 eV by about 1% at most. Leaving out the Born charges' forces lowered it by 2 to 6%. VASP's force constants, with our own sum, gave 7% more in one cell. Twice the atoms moved GeSe₂'s by −1 ± 3%.", "cautions": ["Some of these results are doubtful; see the notes after them."], "at_300_k_w_per_m_k": 0.148, "its_standard_error_over_the_cells": 0.003, "by_cell_at_300_k_w_per_m_k": {"1": 0.146, "2": 0.141, "3": 0.159, "4": 0.159, "5": 0.142, "6": 0.144}, "thermal_diffusivity_at_300_k_mm2_per_s": 0.111, "by_temperature_w_per_m_k": {"100 K": 0.132, "150 K": 0.141, "200 K": 0.145, "250 K": 0.147, "300 K": 0.148, "400 K": 0.15, "500 K": 0.15, "600 K": 0.151}, "notes_on_the_results": {"cautions": ["In cells 4 and 6, some interpolated modes away from Γ are imaginary, and are left out."]}}, "minimum_thermal_conductivity": {"method": "Cahill and Pohl's formula, for comparison, with the speeds of sound from Voigt's averages of VASP's r²SCAN+rVV10 elastic constants. For those a learned potential proposed how the ions follow a strain.", "known_error": "It reads high. For about 35 chalcogenides, the value at 300 K was a median 1.3 times the measured one, and 1.1 to 2.1 for eight in ten. Such cells' Young's moduli average about 14% under the measured ones, so the speeds are probably a little low.", "longitudinal_and_transverse_speeds_km_per_s": [2.13, 1.11], "at_300_k_w_per_m_k": 0.25, "at_high_temperature_w_per_m_k": 0.25}, "thermodynamics": {"method": "Our harmonic sums over the same r²SCAN+rVV10 modes of our DFT code, at constant volume.", "known_error": "They weren't checked against measurements. They leave out anharmonicity, expansion, the glass transition and the configurational entropy.", "heat_capacity_j_per_g_k": {"100 K": 0.226, "150 K": 0.268, "200 K": 0.289, "250 K": 0.3, "300 K": 0.306, "400 K": 0.313, "500 K": 0.316, "600 K": 0.318}, "vibrational_entropy_at_300_k_j_per_k_and_mole_of_atoms": 42.3, "zero_point_energy_mev_per_atom": 26.0}, "vibrations": {"method": "Our sums over the same harmonic r²SCAN+rVV10 modes and Allen–Feldman diffusivities of our DFT code, with the cells pooled. A participation ratio is 1 where all atoms share a mode's energy equally.", "known_error": "They weren't checked against measurements. In four cells of various glasses, VASP's wavenumbers agreed within about 5 cm⁻¹ (root mean square). So small a cell describes the lowest band poorly, and overstates a localised mode's participation ratio.", "columns": ["per cent of the modes", "their mean diffusivity in mm²/s", "per cent of the conductivity at 300 K", "their mean participation ratio at Γ", "per cent of the infrared intensity at Γ, by the Born charges of every cell"], "by_wavenumber_per_cm": {"0 to 20": [3.4, 0.408, 13.0, 0.4, 0.1], "20 to 40": [10.1, 0.254, 24.3, 0.48, 0.7], "40 to 60": [10.8, 0.188, 19.2, 0.46, 1.3], "60 to 80": [10.3, 0.136, 13.1, 0.45, 2.2], "80 to 100": [9.2, 0.109, 9.3, 0.41, 2.1], "100 to 120": [8.4, 0.077, 6.0, 0.35, 2.3], "120 to 140": [5.6, 0.044, 2.2, 0.23, 1.5], "140 to 160": [2.6, 0.012, 0.3, 0.11, 1.1], "160 to 180": [0.4, 0.003, 0.0, 0.04, 1.7], "180 to 200": [1.9, 0.022, 0.4, 0.1, 14.1], "200 to 220": [6.8, 0.048, 2.8, 0.2, 31.9], "220 to 240": [9.9, 0.047, 4.0, 0.27, 22.7], "240 to 260": [10.9, 0.034, 3.1, 0.24, 10.7], "260 to 280": [8.3, 0.029, 2.0, 0.19, 5.9], "280 to 300": [1.3, 0.016, 0.2, 0.11, 1.6], "300 to 320": [0.1, 0.0, 0.0, 0.03, 0.1]}}, "dielectric_response": {"method": "Perturbation theory in r²SCAN+rVV10 by our DFT code, on one shifted k-point, with the ions' part from the harmonic modes at Γ. One soft mode can dominate that part in a cell, so these are medians over every cell.", "known_error": "These weren't checked against measurements, and defect levels in a quenched cell's gap can inflate them. In 99 chalcogenide cells the electronic constant was a median 6% above that of a method in VASP, and the static one 9%.", "electronic_dielectric_constant": 8.15, "static_dielectric_constant": 11.2, "mean_born_charges_e": {"As": 1.7, "Se": -1.0}}, "run_times": ["r²SCAN+rVV10 relaxation, perturbation theory with a field and Allen–Feldman sums in our DFT code, 6 runs (98 to 102 atoms): 945 to 1,353 s each on 16 vCPUs (AMD EPYC)."]}